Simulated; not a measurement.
{"formula": "Y2O3", "space_group": "Ia-3", "property": "the elastic constants, and the bulk, shear and Young's moduli", "method": {"name": "small strains, starting from the crystal as relaxed in r²SCAN+D3", "program": "our DFT code", "run_in": "r²SCAN+D3", "as_run": ["Our DFT code strained the relaxed crystal, in r²SCAN+D3."], "in_general": "The cell is strained slightly along each independent direction, its atoms are relaxed, and the elastic constants are read from the stresses, in the ground state's own method and magnetic order. The moduli are Hill's means for a dense polycrystal at 0 K. They say how a perfect crystal gives at first, and nothing of when it yields or breaks. Our DFT code, VASP or ABINIT gives the forces and stresses, and our own scripts fit the constants to them. Outside our DFT code they also relax the atoms, and they correct VASP's stress for its cutoff."}, "notes": ["Our DFT code strained the relaxed crystal, in r²SCAN+D3."], "structure": {"cell": {"a": 10.583}, "sites": [["Y", "8a", 0, 0, 0], ["Y", "24d", 0.2825, 0, 0.25], ["O", "48e", 0.0983, 0.1409, 0.6298]], "relaxed_in": "r²SCAN+D3", "starting_structure": "a measured one from the Crystallography Open Database"}, "values": {"bulk_modulus_in_GPa": 152, "shear_modulus_in_GPa": 66, "Young's_modulus_in_GPa": 174}, "notes_on_the_results": {"notes": ["Elastic constants in GPa (atoms relaxed under strains of about 1%): C₁₁ = 225, C₁₂ = 115, C₄₄ = 75.1.", "A polycrystal, by Hill's mean: bulk modulus 152 GPa, shear modulus 66.3 GPa, Young's modulus 174 GPa, Poisson's ratio 0.31."]}, "run_times": {"this_calculation": ["Our DFT code, r²SCAN+D3 relaxation in a fixed cell for the elastic constants, 3 runs (40 atoms, 32 k-points): from 17 s (3 steps) to 64 s (5 steps) on 16 vCPUs (AMD EPYC), summing to 2.1 min."]}}